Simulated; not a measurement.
{"formula": "LaAg(SeO4)2", "space_group": "P-3m1", "property": "band gap under pressure", "method": {"name": "r²SCAN, from cells of slightly less and more volume with the shape and atoms relaxed, at 0 K", "program": "dft", "known_error": "In our tests of r²SCAN on nine mostly stiff crystals without moments, the gap's dE/d ln V was on average 1.0 eV from the measured one and its dE/dP 7 meV per GPa, though a soft crystal's error per GPa can be many times that."}, "notes": ["The remaining notes are on the crystal's structure and ground state.", "r²SCAN puts Cu's and Ag's filled d levels too high, so such a compound's gap is typically 0.8 to 1.5 eV too narrow, and can close."], "caution": "Some of these results are doubtful; see the notes after them.", "values": {"gap_slope_with_pressure_meV_per_GPa": -37.4, "gap_slope_with_log_volume_eV": 1.89, "least_direct_gap_slope_with_log_volume_eV": 1.89, "hydrostatic_bulk_modulus_GPa": 50.6}, "structure": {"cell": {"a": 5.761, "c": 6.978}, "sites": [["Ag", "1a", 0, 0, 0], ["La", "1b", 0, 0, 0.5], ["Se", "2d", "1/3", "2/3", 0.1852], ["O", "2d", "1/3", "2/3", 0.9552], ["O", "6i", 0.1791, 0.8209, 0.2741]], "relaxed_in": "r²SCAN", "starting_structure": "a calculated one from the Alexandria database"}, "ground_state": {"method": "r²SCAN", "program": "dft", "energy_above_hull_meV_per_atom": 71, "band_gap_eV": 3.26, "magnetic_order": "none"}, "notes_on_the_results": {"notes": ["With 2% less and more volume (steps of 0.02 in ln V), and the shape and atoms relaxed, the pressure changes by +1.08 and −0.94 GPa, which is a bulk modulus of 50.6 GPa. Each 1% of volume changes a by 0.20% and c by 0.59%.", "The r²SCAN gap changes by −36 meV when squeezed and by +39 meV when stretched, so dE/d ln V is 1.89 eV and dE/dP is −37.4 meV per GPa.", "The gap stays direct, so the least direct gap has nearly the same slope.", "Its elastic constants didn't settle whether the structure is mechanically stable, and these results are for it with its symmetry kept.", "The remaining notes are on the crystal's structure and ground state.", "The crystal lies 71 meV per atom above another structure of this formula, one built by analogy with a form of NaPrSe₂O₈, in space group P-1."]}, "run_times": {"this_property": ["r²SCAN relaxation in a fixed cell, 5 runs (12 atoms, 243 k-points): from 9 s (1 step) to 16 s (4 steps) on 16 vCPUs (Intel Xeon), summing to 61 s.", "r²SCAN single point with band energies, 3 runs (12 atoms, 4×4×4 k-mesh): from 15 s (bands at 35 k-points) to 18 s (bands at 50 k-points) on 4 vCPUs (Intel Xeon), summing to 51 s.", "Together these used 20 vCPU-minutes."]}}